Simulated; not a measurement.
{"formula": "CoCr(BO3)2", "space_group": "R-3", "property": "magnetocrystalline anisotropy and orbital moments", "method": {"name": "r²SCAN with spin–orbit coupling, in the projected form, by second variation", "program": "dft", "known_error": "On insulators with first-row d³ or high-spin d⁵ ions in our tests, it missed the measured anisotropy by up to 0.35 meV per magnetic atom. On eight of those in the DFT code, second variation missed by up to 0.13 meV, which was half of that crystal's measured value, and gave the wrong sign for one with a tiny anisotropy. r²SCAN has no unique form for spins that can tilt. On 60 random magnets with small cells, in the DFT code but with older PAW data and coarser k-meshes, the spin–orbit part in its multicollinear form, which we trust less, differed from the projected form's by a median of 21%, and had the other sign for 6. In the projected form, second variation came within 10% of self-consistent runs for 56 of the 58 of those that had both."}, "notes": ["Spin–orbit coupling is added to the collinear state by second variation. In r²SCAN the spin moments within atomic spheres are Cr ±2.43 μB. This calculation leaves out the U, so its moments and gap differ from the ground state's. Without spin–orbit coupling, and on a rough k-mesh, the gap is about 1.6 eV.", "The anisotropy is for 0 K, and includes the dipolar energy. We haven't tested the orbital moments against measurements.", "The remaining notes are on the crystal's structure and ground state.", "In our tests on oxides, the gap in r²SCAN with a U missed measured ones by 0.5 eV on average, and was about as often too wide as too narrow.", "r²SCAN+U can choose the wrong magnetic order, or give one to a crystal that really has none."], "structure": {"cell": {"a": 4.525, "c": 14.041}, "sites": [["Co", "3a", 0, 0, 0], ["Cr", "3b", 0, 0, 0.5], ["B", "6c", 0, 0, 0.2535], ["O", "18f", 0.0059, 0.3067, 0.748]], "relaxed_in": "r²SCAN+U (U = 2.3 eV on Co and 1 eV on Cr)", "starting_structure": "a calculated one from the Open Quantum Materials Database"}, "values": {"anisotropy_constant_MJ_per_m3": 0.44, "anisotropy_energy_meV_per_magnetic_atom": 0.23, "easy_axis": "[1 0.12 −0.03]", "hard_axis": "[112]", "direction_is_clear_of_the_known_error": false, "orbital_moments_μB": {"spins along [1 0.12 −0.03]": {"Cr": -0.023}, "spins along [0.39 1 −0.04]": {"Cr": -0.023}}}, "ground_state": {"method": "r²SCAN+U", "program": "dft", "energy_above_hull_meV_per_atom": 30, "magnetic_order": "antiferromagnetic"}, "notes_on_the_results": {"notes": ["In the calculated order, spins are opposed in 2/3 of the Cr–Cr pairs at 4.52 Å and in 2/3 at 5.36 Å. The real crystal's pattern can be another.", "The easiest direction comes out as [1 0.12 −0.03]. Spins along [0.39 1 −0.04] cost 0.230 meV per magnetic atom more, and along [112], the hardest, 0.340. The barrier between the first two is K = 0.44 MJ/m³. In our tests on insulators semilocal functionals have missed by as much as this K, so which direction is easiest is in some doubt. The order has less symmetry than the crystal, and this is for the domain whose spins are reversed by the shortest step along [110] and kept by that along b.", "In meV per magnetic atom, the energy along [0.39 1 −0.04] less that along [1 0.12 −0.03] is made of +0.245 from spin–orbit coupling in second variation and −0.015 from the dipolar fields between the atoms (without a sample's shape). Half the change in each element's spin–orbit energy is Co +0.255, Cr −0.006, B +0.000, O −0.010. That splits what two elements cause together equally between them, and would add up to the first part if second order were exact.", "Orbital moments are means over a site's atoms, projected on orthogonalised (Löwdin) atomic orbitals, in second variation, and positive where parallel to the atom's spin.", "The dipolar part is summed over the spin density of the run without spin–orbit coupling. It leaves out each atom's field on itself, taking an atom to be all the points that lie nearest to it.", "In its projected form, r²SCAN sees the spin density only along the direction that is being tested, so a tilt of the spins away from that direction has no exchange field.", "The finest k-mesh has 512 points, with a smearing of 0.05 eV. The directions are compared by their free energies at that smearing. The PAW data and the cutoff, of 594 eV, are the defaults of the DFT code."]}, "run_times": {"this_property": ["r²SCAN single point (20 atoms, 64 k-points, spin-polarised): 56 s on 4 vCPUs (Intel Xeon).", "NumPy and SciPy, dipolar sum over the spin density: 14 s on 4 vCPUs (Intel Xeon).", "r²SCAN single point with force-theorem magnetic anisotropy, continued from the converged state, 2 runs (20 atoms, 64 k-points, spin-polarised): 93 s and 5.6 min (512-point k-mesh for the non-self-consistent bands) on 4 vCPUs (Intel Xeon).", "Together these used 33 vCPU-minutes."]}}